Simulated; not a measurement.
{"formula": "RbZnRhF6", "space_group": "Imma", "property": "relaxed structure and formation energy", "method": {"name": "r²SCAN", "program": "dft", "known_error": "On oxides and halides in our tests, it missed measured formation enthalpies by 0.07 eV per atom and volumes by 1% on average. Its competing phases and elements may have used any of our builds. Put on one zero, their energies agreed within 0.13 meV per atom in nine of ten, but about one magnetic run in fifty ended in another state."}, "notes": ["A learned potential took the relaxation's first steps, and DFT finished it. No distortion of lower symmetry was looked for, except any that an order of spins or orbitals brings, so the crystal may be unstable against one.", "The hull is built from a list of measured and predicted phases of these elements, in the same method. Most of those were relaxed by a learned potential and then loosely by DFT, which in a few left the potential's cell as it was.", "In our tests the cohesive energies of 22 transition metals missed by 0.4 eV per atom on average, and a compound carries its elements' errors in proportion.", "A label such as F1 counts that element's sites, in the structure's order.", "The formation energy is relative to bcc Rb, hcp Zn, fcc Rh and F₂ molecules.", "Our list of phases has no other structure of this formula, so none was compared.", "In our tests on compounds of Rh, Ir, Pd, Pt or Au with oxygen or a halogen, the gap in r²SCAN was typically 30 to 50% narrower than HSE06's, which may itself be too wide."], "structure": {"cell": {"a": 7.27, "b": 7.262, "c": 10.525}, "sites": [["Rb", "4e", 0, 0.25, 0.5988], ["Zn", "4c", 0.25, 0.25, 0.25], ["Rh", "4a", 0, 0, 0], ["F", "4e", 0, 0.25, 0.3174], ["F", "4e", 0, 0.25, 0.9233], ["F", "16j", 0.2024, 0.0462, 0.121]], "relaxed_in": "r²SCAN", "before_relaxation": {"source": "a calculated one from the Alexandria database", "space_group": "Imma", "cell": {"a": 7.385, "b": 7.391, "c": 10.71}, "sites": [["Rb", "4e", 0, 0.25, 0.6035], ["Zn", "4c", 0.25, 0.25, 0.25], ["Rh", "4a", 0, 0, 0], ["F", "4e", 0, 0.25, 0.319], ["F", "4e", 0, 0.25, 0.9249], ["F", "16j", 0.2024, 0.0441, 0.1216]]}}, "values": {"formation_energy_eV_per_atom": -2.389, "energy_above_hull_meV_per_atom": 0, "cohesive_energy_eV_per_atom": 3.83, "band_gap_eV": 1.81, "gap_is_direct": true, "least_direct_gap_eV": 1.81, "density_g_per_cm3": 4.4, "volume_Å3_per_atom": 15.43, "magnetic_order": "none", "dimensions_of_bonding": 3, "is_polar": false, "nearest_neighbours_Å": {"Zn–F": 1.95, "Rh–F": 1.97, "Rb–F": 2.96}, "neighbours": {"Rb": "10 F at 2.96 to 3.50 Å [4 more F at 3.64 to 3.74 Å]", "Zn": "6 F (2 at 1.95 and 4 at 2.04 Å) [ZnF₆ octahedron, angles 85 to 95°]", "Rh": "6 F (4 at 1.97 and 2 at 1.99 Å) [RhF₆ octahedron, angles 84 to 96°]", "F1": "2 Zn at 1.95 Å (137° apart) and 1 Rb at 2.96 Å", "F2": "2 Rh at 1.99 Å (132° apart) and 1 Rb at 3.41 Å", "F3": "1 Rh at 1.97 Å, 1 Zn at 2.04 Å (Rh–F–Zn 133°) and 2 Rb at 3.06 and 3.50 Å"}, "shortest_distances_of_other_pairs_Å": {"Rh–Rh": 3.63, "Zn–Zn": 3.63, "Zn–Rh": 3.68}, "lowest_mixture_of_other_formulas": [{"formula": "Rb2RhF5", "space_group": "P2_12_12_1", "share_of_atoms": 0.444, "formation_energy_eV_per_atom": -2.502, "structure_is_by_analogy": true}, {"formula": "ZnF2", "space_group": "P4_2/mnm", "share_of_atoms": 0.333, "formation_energy_eV_per_atom": -2.591, "structure_is_from": "the Materials Project"}, {"formula": "RhF3", "space_group": "R-3c", "share_of_atoms": 0.222, "formation_energy_eV_per_atom": -1.811, "structure_is_from": "the Materials Project"}], "energy_above_that_mixture_meV_per_atom": -10}, "notes_on_the_results": {"notes": ["Through its 6 F, Zn shares corners with 2 Zn (Zn–F–Zn 137°) and 4 Rh. Through its 6 F, Rh shares corners with 4 Zn and 2 Rh (Rh–F–Rh 132°). That count leaves out Rb.", "The relaxed crystal is itself among the listed phases, one from Alexandria.", "No moments survive from a start with parallel spins.", "The band gap is direct, at Γ."]}, "run_times": {"relaxation_and_ground_state": ["The learned potential PET-MAD, first guess at the structure, which DFT may not use (18 atoms): 14 s on 4 vCPUs (AMD EPYC).", "r²SCAN single point, 2 runs (18 atoms): 9 s (48 k-points, spin-polarised) and 9 s (5×5×5 k-mesh) on 4 vCPUs (AMD EPYC).", "r²SCAN relaxation (18 atoms, 48 k-points, 5 steps): 8 s on 16 vCPUs (AMD EPYC).", "r²SCAN single point with band energies (18 atoms, 48 k-points, bands at 63 k-points): 9 s on 16 vCPUs (Intel Xeon).", "r²SCAN single point with band energies (18 atoms, 48 k-points, bands at 15 k-points): 7 s on 4 vCPUs (AMD EPYC).", "Together these used 7.1 vCPU-minutes."]}}